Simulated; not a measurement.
{"formula": "Sc3GeSe2", "space_group": "Immm", "property": "shifts of the vibrations at Γ with pressure", "method": {"name": "harmonic modes at Γ, from force constants by perturbation theory in r²SCAN, in cells with 2% less and more volume, with the shape and atoms relaxed", "program": "The DFT code, with our own scripts for the modes and their slopes", "known_error": "In our only test on a metal, Sb, the slope was nearly twice the measured one, while in 14 insulators without moments, half of 62 measured slopes, all under 10 cm⁻¹ per GPa, were met within 0.4."}, "notes": ["A Grüneisen parameter is −d ln ν/d ln V, and a slope is that times the frequency over the bulk modulus, both at zero pressure and 0 K.", "In our tests, two codes' Grüneisen parameters differed by up to 0.15 for lines above 170 cm⁻¹, and mostly by up to 0.4 for those from 90 to 150, and none under 90 was compared. For a line near 90 cm⁻¹ that pressure softens fast, they were −5.9 and −4.4.", "In our tests on 20 non-magnetic metals in r²SCAN, 1.5 times the k-points along each axis changed the highest line's Grüneisen parameter by 3% or less in 18, and by 10 and 14% in the other two.", "The k-points can move a metal's low modes far: in our tests a denser mesh raised one by half in one metal, and made a large imaginary one real in another."], "caution": "Some of these results are doubtful; see the notes after them.", "values": {"highest_mode_slope_cm-1_per_GPa": 4.4, "highest_mode_gruneisen_parameter": 1.44, "least_gruneisen_parameter_of_modes_from_50_cm-1": 0.1, "modes": [{"frequency_cm-1": 112, "symmetry": "B3g", "allowed_in": "Raman", "gruneisen_parameter": 0.2, "slope_cm-1_per_GPa": 0.2, "kinetic_energy_and_motion": "Se 60%, Sc 40%"}, {"frequency_cm-1": 117, "symmetry": "B2u", "allowed_in": "infrared", "gruneisen_parameter": 0.1, "slope_cm-1_per_GPa": 0.1, "kinetic_energy_and_motion": "Sc 41%, Ge 38%, Se 21%"}, {"frequency_cm-1": 144, "symmetry": "B2g", "allowed_in": "Raman", "gruneisen_parameter": 1.5, "slope_cm-1_per_GPa": 2.6, "kinetic_energy_and_motion": "Se 90%"}, {"frequency_cm-1": 144, "symmetry": "B3u", "allowed_in": "infrared", "gruneisen_parameter": 1.7, "slope_cm-1_per_GPa": 3.0, "kinetic_energy_and_motion": "Sc 41%, Ge 32%, Se 26%"}, {"frequency_cm-1": 160, "symmetry": "Ag", "allowed_in": "Raman", "gruneisen_parameter": 1.2, "slope_cm-1_per_GPa": 2.4, "kinetic_energy_and_motion": "Se 91%"}, {"frequency_cm-1": 165, "symmetry": "B1u", "allowed_in": "infrared", "gruneisen_parameter": 1.4, "slope_cm-1_per_GPa": 2.8, "kinetic_energy_and_motion": "Sc 36%, Ge 34%, Se 30%"}, {"frequency_cm-1": 188, "symmetry": "B2g", "allowed_in": "Raman", "gruneisen_parameter": 2.38, "slope_cm-1_per_GPa": 5.4, "kinetic_energy_and_motion": "Sc 90%"}, {"frequency_cm-1": 193, "symmetry": "B3u", "allowed_in": "infrared", "gruneisen_parameter": 2.44, "slope_cm-1_per_GPa": 5.7, "kinetic_energy_and_motion": "Sc 67%, Se 26%; stretches Sc–Se"}, {"frequency_cm-1": 219, "symmetry": "B1u", "allowed_in": "infrared", "gruneisen_parameter": 2.15, "slope_cm-1_per_GPa": 5.7, "kinetic_energy_and_motion": "Sc 74%, Se 25%; stretches Sc–Se"}, {"frequency_cm-1": 230, "symmetry": "Ag", "allowed_in": "Raman", "gruneisen_parameter": 1.82, "slope_cm-1_per_GPa": 5.0, "kinetic_energy_and_motion": "Sc 91%; stretches Sc–Se"}, {"frequency_cm-1": 230, "symmetry": "B2u", "allowed_in": "infrared", "gruneisen_parameter": 2.28, "slope_cm-1_per_GPa": 6.3, "kinetic_energy_and_motion": "Sc 62%, Se 31%; stretches Sc–Se"}, {"frequency_cm-1": 231, "symmetry": "B3g", "allowed_in": "Raman", "gruneisen_parameter": 2.38, "slope_cm-1_per_GPa": 6.6, "kinetic_energy_and_motion": "Sc 60%, Se 40%; stretches Sc–Se"}, {"frequency_cm-1": 247, "symmetry": "B2u", "allowed_in": "infrared", "gruneisen_parameter": 1.67, "slope_cm-1_per_GPa": 5.0, "kinetic_energy_and_motion": "Sc 59%, Ge 36%; stretches Sc–Ge"}, {"frequency_cm-1": 253, "symmetry": "B3u", "allowed_in": "infrared", "gruneisen_parameter": 1.45, "slope_cm-1_per_GPa": 4.4, "kinetic_energy_and_motion": "Sc 55%, Ge 41%; stretches Sc–Ge"}, {"frequency_cm-1": 256, "symmetry": "B1u", "allowed_in": "infrared", "gruneisen_parameter": 1.44, "slope_cm-1_per_GPa": 4.4, "kinetic_energy_and_motion": "Sc 54%, Ge 45%; stretches Sc–Ge"}], "bulk_modulus_GPa": 83, "percent_change_of_axes_for_1_percent_of_volume": {"a": 0.33, "b": 0.31, "c": 0.36}}, "structure": {"cell": {"a": 3.876, "b": 5.466, "c": 11.701}, "sites": [["Sc", "2a", 0, 0, 0], ["Sc", "4i", 0, 0, 0.3427], ["Ge", "2d", 0.5, 0, 0.5], ["Se", "4j", 0.5, 0, 0.169]], "relaxed_in": "r²SCAN", "starting_structure": "a calculated one from the Open Quantum Materials Database"}, "ground_state": {"method": "r²SCAN", "program": "dft", "energy_above_hull_meV_per_atom": 0, "magnetic_order": "none"}, "notes_on_the_results": {"notes": ["If it's really a metal, free electrons largely hide the infrared lines.", "A separate calculation of its harmonic spectrum, by frozen waves, found no imaginary mode at its own wavevectors."]}, "run_times": {"this_property": ["r²SCAN relaxation in a fixed cell, 6 runs (6 atoms, 960 k-points): from 9 s (2 steps) to 29 s (3 steps) on 16 vCPUs, summing to 1.9 min.", "r²SCAN DFPT Γ-point phonons with their ground state, 3 runs (6 atoms, 960 k-points): 11 to 13 min each on 16 vCPUs (Intel Xeon), summing to 35 min.", "Together these used 9.9 vCPU-hours."]}}